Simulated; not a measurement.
{"formula": "AgAuS2", "space_group": "P2_1/c", "property": "spin–orbit splittings at the band edges", "method": {"name": "r²SCAN with spin–orbit coupling", "program": "dft", "known_error": "In our tests on 11 semiconductors with no atom heavier than tellurium, r²SCAN's split-off energies were typically 5% under the measured ones (in Carrier and Wei, arXiv:cond-mat/0403409), while its gaps are usually too narrow, and its spin splittings have had only one test against measurement (Sakano et al., arXiv:1205.3005)."}, "notes": ["The bands, and so the gap, were made self-consistent with spin–orbit coupling, with no atom moved.", "The crystal has an inversion, which with time reversal keeps every level twofold, so no band's spins are split.", "Coordinates of k are in the reciprocal axes of the conventional cell.", "The remaining notes are on the crystal's structure and ground state.", "r²SCAN puts Cu's and Ag's filled d levels too high, so such a compound's gap is typically 0.6 to 1.1 eV too narrow, and can close."], "structure": {"cell": {"a": 6.17, "b": 8.838, "c": 6.444, "beta": 109.27}, "sites": [["Ag", "4e", 0.2166, 0.1134, -0.0016], ["Au", "4e", 0.2803, 0.6333, 0.979], ["S", "4e", 0.0589, 0.6955, 0.2105], ["S", "4e", 0.4965, 0.0467, 0.7359]], "relaxed_in": "r²SCAN", "starting_structure": "a guess, made by putting other elements into another crystal's structure, and relaxing or resizing it with learned potentials"}, "values": {"r²SCAN_gap_without_the_coupling_eV": 0.31, "r²SCAN_gap_with_the_coupling_eV": 0.34, "valence_top_at": "near k = (0.14, 0, −0.11)", "conduction_bottom_at": "near k = (0.04, 0, −0.45)", "valence_spin_splitting_meV": 0, "valence_spin_splitting_coefficient_α_eV_Å": 0, "conduction_spin_splitting_meV": 0, "conduction_spin_splitting_coefficient_α_eV_Å": 0}, "ground_state": {"method": "r²SCAN", "program": "dft", "energy_above_hull_meV_per_atom": 0, "magnetic_order": "none"}, "notes_on_the_results": {"notes": ["Without the coupling, neither edge is a threefold level that lies clear of the other bands, so no split-off energy is given."]}, "run_times": {"this_property": ["r²SCAN+SOC single point with band energies (16 atoms, 48 k-points, with a search for the band edges over many further k-points): 39 s on 16 vCPUs (AMD EPYC)."]}}